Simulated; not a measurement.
{"formula": "Co5Ga", "space_group": "C2/m", "property": "surface energy and work function", "of": {"face": "(0 0 1)", "terminations": ["3 Co, with Co2Ga at 2.05 Å beneath it as cut", "Co2Ga, with 3 Co at 2.05 Å beneath it as cut"]}, "method": {"name": "r²SCAN on a slab", "program": "dft", "known_error": "In our r²SCAN tests on four faces of Fe and Ni, work functions were 0.25 to 1.0 eV too low, and Fe's mean surface energy matched measurement; other magnets' are untested."}, "notes": ["The slab was started in the crystal's magnetic order, and no other was tried at the face.", "The surface stress is rough: in our test on one face of a metal, it went from 0.8 to 1.9 N/m with the mesh and the thickness.", "The moments are sizes, for each element's outermost atoms, however deep those lie. Each is within a sphere whose radius is about 0.4 of its atom's shortest bond, so a change in that bond at the face changes the value by that alone.", "The cut breaks 36.3 Co–Co (2.50 to 2.52 Å) and 18.2 Co–Ga (2.52 to 2.53 Å) bonds per nm², for the two new faces together.", "The slab's two sides differ, so its energy and stress are their means, and any pair of numbers is in the order of the terminations.", "The slab is bare and stoichiometric. A learned potential (PET-OMat) chose its cut and starting positions, from which r²SCAN relaxed it, with its middle held. A reconstruction may have been missed, and no other thickness was tried.", "The remaining notes are on the crystal's structure and ground state.", "r²SCAN puts the magnetic metals Cr, Fe and Co too low in energy beside many of their compounds, so one that has been made can seem unstable, most of all where that element is among its competing phases.", "r²SCAN can give a metal moments that are too large, or that the real one lacks, and can choose the wrong order."], "structure": {"cell": {"a": 4.374, "b": 7.557, "c": 4.357, "beta": 109.63}, "sites": [["Co", "2a", 0, 0, 0], ["Co", "4g", 0, 0.3301, 0], ["Co", "4h", 0, 0.1665, 0.5], ["Ga", "2d", 0, 0.5, 0.5]], "relaxed_in": "r²SCAN", "starting_structure": "a calculated one from the Alexandria database", "slab": {"atoms": 18, "thickness_A": 12.3, "surface_cell": {"a": 4.37, "b": 4.37, "gamma": 59.9}}}, "values": {"mean_surface_energy_J_per_m2": 1.98, "work_function_eV": [5.13, 4.73], "mean_tensile_surface_stress_averaged_over_directions_N_per_m": 4.0, "outer_atoms_move_out_from_slab_middle_A": [{"Co": -0.03}, {"Co": -0.11, "Ga": 0.23}], "moment_within_spheres_of_topmost_atoms_μB": [{"Co": 2.01}, {"Co": 1.88}], "their_moment_within_spheres_in_the_crystal_μB": [{"Co": 1.83}, {"Co": 1.84}]}, "ground_state": {"method": "r²SCAN", "program": "dft", "energy_above_hull_meV_per_atom": 49, "magnetic_order": "ferromagnetic"}, "notes_on_the_results": {"notes": ["The remaining notes are on the crystal's structure and ground state.", "Another structure of this formula, one from Alexandria in space group C2/m too but with its atoms arranged differently, lies 8 meV per atom below the crystal."]}, "run_times": {"this_property": ["The learned potential PET-OMat, first guess at the structure, which DFT may not use (6 atoms): 9 s on 4 vCPUs (Intel Xeon).", "The learned potential PET-OMat, screening and relaxations of candidate slabs, 3 runs (at most 96 atoms): from 30 s (1 face) to 2.7 min (14 faces) on 16 vCPUs (AMD EPYC), summing to 3.9 min.", "r²SCAN relaxation in a fixed cell, 5 runs (spin-polarised, cell with vacuum): from 1.7 min (18 atoms, 81 k-points, 4 steps) to 4.5 min (36 atoms, 45 k-points, 5 steps) on 16 vCPUs (Intel Xeon), summing to 15 min.", "r²SCAN single point, 10 runs (spin-polarised): from 37 s (6 atoms, 2,704 k-points) to 5.2 min (18 atoms, 169 k-points, cell with vacuum) on 16 vCPUs, summing to 27 min.", "Together these used 12 vCPU-hours.", "These runs were for 5 cuts of its faces together."]}}